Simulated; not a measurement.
{"formula": "LiCaGaP2", "space_group": "C2/m", "property": "relaxed structure and formation energy", "method": {"name": "r²SCAN", "program": "dft", "known_error": "On compounds other than oxides and halides in our tests, it missed measured formation enthalpies by 0.06 eV per atom and volumes by 1.6% on average. Its competing phases and elements may have used any of our builds. Put on one zero, their energies agreed within 0.13 meV per atom in nine of ten, but about one magnetic run in fifty ended in another state."}, "notes": ["A learned potential took the relaxation's first steps, and DFT finished it. No distortion of lower symmetry was looked for, except any that an order of spins or orbitals brings, so the crystal may be unstable against one.", "The hull is built from a list of measured and predicted phases of these elements, in the same method. Most of those were relaxed by a learned potential and then loosely by DFT, which in a few left the potential's cell as it was.", "A label such as P1 counts that element's sites, in the structure's order.", "Our list of phases has no other structure of this formula, so none was compared.", "The gap in r²SCAN is typically 20 to 30% too narrow, by our tests."], "structure": {"cell": {"a": 13.402, "b": 3.956, "c": 9.644, "beta": 127.67}, "sites": [["Li", "4i", 0.149, 0, 0.4209], ["Ca", "4i", 0.294, 0, 0.8598], ["Ga", "4i", 0.4602, 0, 0.313], ["P", "4i", 0.0722, 0, 0.8569], ["P", "4i", 0.3325, 0, 0.4104]], "relaxed_in": "r²SCAN", "before_relaxation": {"source": "a calculated one from the Alexandria database", "space_group": "C2/m", "cell": {"a": 13.48, "b": 3.982, "c": 9.679, "beta": 127.71}, "sites": [["Li", "4i", 0.1486, 0, 0.4201], ["Ca", "4i", 0.2923, 0, 0.8588], ["Ga", "4i", 0.4597, 0, 0.3119], ["P", "4i", 0.0724, 0, 0.8591], ["P", "4i", 0.3319, 0, 0.4103]]}}, "values": {"formation_energy_eV_per_atom": -0.891, "energy_above_hull_meV_per_atom": 39, "cohesive_energy_eV_per_atom": 3.55, "band_gap_eV": 1.22, "gap_is_direct": false, "least_direct_gap_eV": 1.38, "density_g_per_cm3": 2.93, "volume_Å3_per_atom": 20.23, "magnetic_order": "none", "dimensions_of_bonding": 3, "is_polar": false, "nearest_neighbours_Å": {"Ga–P": 2.4, "Li–P": 2.48, "Ca–P": 2.86}, "neighbours": {"Li": "4 P (2 at 2.48, 1 at 2.50 and 1 at 2.52 Å) and 2 Ga at 2.86 Å [LiP₄ tetrahedron, angles 106 to 120°]", "Ca": "5 P (2 at 2.86, 2 at 2.93 and 1 at 2.96 Å) [CaP₅ square pyramid]", "Ga": "4 P (2 at 2.40 and 2 at 2.43 Å) and 2 Li at 2.86 Å [GaP₄ tetrahedron, angles 100 to 113°]", "P1": "2 Ga at 2.43 Å, 1 Li at 2.50 Å and 3 Ca (2 at 2.93 and 1 at 2.96 Å)", "P2": "2 Ga at 2.40 Å, 3 Li (2 at 2.48 and 1 at 2.52 Å) and 2 Ca at 2.86 Å"}, "shortest_distances_of_other_pairs_Å": {"Li–Li": 2.92, "Ga–Ga": 3.07, "Ca–Ga": 3.37, "Li–Ca": 3.41, "Ca–Ca": 3.96}, "lowest_mixture_of_other_formulas": [{"formula": "LiCaP", "space_group": "Pnma", "share_of_atoms": 0.6, "formation_energy_eV_per_atom": -1.2, "structure_is_from": "the Materials Project"}, {"formula": "GaP", "space_group": "F-43m", "share_of_atoms": 0.4, "formation_energy_eV_per_atom": -0.526, "structure_is_from": "the Materials Project"}], "energy_above_that_mixture_meV_per_atom": 39}, "notes_on_the_results": {"notes": ["Through its 4 P, Li shares edges with 2 Li, 1 Ca and 2 Ga, and corners with 2 Li (Li–P–Li 106°), 7 Ca and 4 Ga. Through its 5 P, Ca shares edges with 1 Li, 4 Ca and 3 Ga, and corners with 7 Li and 4 Ga. Through its 4 P, Ga shares edges with 2 Li, 3 Ca and 1 Ga, and corners with 4 Li, 4 Ca and 2 Ga (Ga–P–Ga 109°).", "The formation energy is relative to bcc Li, fcc Ca, α-Ga and black P (measured enthalpies usually start from red P or else from white P, which lies higher).", "No moments survive from a start with parallel spins.", "The band gap is indirect, from Γ to the zone-boundary point k = (1, 0, 0). The least direct gap lies at a point near k = (0.78, 0, −0.13). Here k is in the reciprocal axes of the conventional cell."]}, "run_times": {"relaxation_and_ground_state": ["The learned potential PET-MAD, first guess at the structure, which DFT may not use (10 atoms): 14 s on 4 vCPUs (AMD EPYC).", "r²SCAN single point, 2 runs (10 atoms): 16 s (48 k-points, spin-polarised) and 20 s (200 k-points) on 4 vCPUs (Intel Xeon).", "r²SCAN relaxation (10 atoms, 48 k-points, 6 steps): 16 s on 4 vCPUs (Intel Xeon).", "r²SCAN single point with band energies (10 atoms, 48 k-points, bands at 114 k-points): 15 s on 16 vCPUs (Intel Xeon).", "r²SCAN single point with band energies, 2 runs (10 atoms, 48 k-points): 6 s (bands at 21 k-points) and 12 s (bands at 20 k-points) on 4 vCPUs (Intel Xeon).", "Together these used 9.6 vCPU-minutes."]}}